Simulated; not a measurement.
{"material": "InP/ZnSe₀.₃₇₅Te₀.₆₂₅ on InP(110)", "family": "junctions between semiconductors of different families", "design": {"substrate": "InP", "face": "110", "first": "InP", "second": "ZnSe0.375Te0.625"}, "junction": "InP/ZnSe₀.₃₇₅Te₀.₆₂₅ on InP(110)", "substrate": "InP", "face": "110", "method": "VASP. Each layer is strained to the substrate's lattice and relaxed in r²SCAN+rVV10. Its band edges are HSE06's, plus the shift that spin–orbit coupling gives the valence edge in r²SCAN. A superlattice of the two, relaxed in r²SCAN, lines them up. An alloy's conduction edge is the centre of its lowest unfolded valley. Its valence edge comes from the centre of its cell's three top levels, split again by the standard three-band formula, with its parents' calculated splitting under this strain and the cell's own strength of spin–orbit coupling.", "check_against_measurements": {"summary": "Against 14 measured junctions between families, the barrier for holes missed by 0.38 eV on average and by up to 0.75. Ten have germanium or its tin alloy as one side, six of them from one laboratory, and all ten steps came out too large in size. Only two join a III–V to a II–VI, and both came out about 0.2 eV too small. The other two, with silicon and copper chloride, came out 0.6 eV too small, and silicon-rich layers were left out of these rules after that was seen. Ten were measured on (001), where the offset depends on the interface's make-up, and all were calculated on (110). Barriers for electrons missed by 0.34 on average, their changes were no better than predicting none, and the gaps weren't scored.", "properties": {"barrier for holes": {"bar": "missed, with values 0.38 eV off on average against a bar of 0.34, though its error in a change is 0.17 where predicting no change has 0.49", "least_change_taken_as_resolved": "0.65 eV"}}, "failed": {"barrier for electrons": "an error in a change of 0.34 eV, against a bar of 0.17 and 0.33 for predicting no change"}}, "limits": "The atoms are at rest and the interfaces abrupt. Each layer is taken as coherent and uniform, whether or not it could be grown so. This method's gaps are mostly too small, by up to about 0.3 eV in cubic III–V compounds, 0.5 in cubic II–VI ones and 0.9 in ZnO, so it can close a narrow gap that is really open. Real interfaces between families mix and dope each other, which is left out. Against the centre of the top levels in cells of 256 atoms, in r²SCAN without spin–orbit coupling, an alloy's valence edge was mostly within 0.04 eV, but up to 0.12 too low in alloys of very unlike anions, whose highest, partly localised level lay up to 0.18 above it. The small cell also mixes the valleys, so the conduction edge can lie 0.3 eV above the cell's lowest level, and is then uncertain by about 0.1.", "definition": "A barrier is the step in energy that a carrier meets in passing from the first layer into the second, as the mean of the superlattice's two interfaces. For electrons it is the second layer's conduction edge less the first's, and for holes the first layer's valence edge less the second's.", "barriers_eV": {"HSE06": {"electrons": 0.642, "holes": 0.011}, "HSE06 with spin–orbit coupling": {"electrons": 0.642, "holes": -0.188}}, "alignment_as_calculated": "of type II, with electrons in the first layer and holes in the second, whose edges lie 1.20 eV apart, though its smaller barrier is near enough to zero for the method's error to change the type", "first_layer": {"material": "InP", "cell": "four atoms", "unstrained_a_by_Vegards_law_A": 5.885, "mean_strain_in_plane_percent": 0.0, "strain_along_growth_axis_percent": -0.0, "mean_tensile_stress_in_plane_GPa": -0.0, "mean_bond_lengths_A": {"In–P": 2.548}, "band_gap_eV": {"HSE06": 1.411, "HSE06 with spin–orbit coupling": 1.384}, "HSE06_valleys_above_conduction_edge_eV": {"Γ": [0.0], "L": [0.81, 0.81, 0.81, 0.81], "X": [0.97, 0.97, 0.97], "Δ": [1.04, 1.04, 1.04]}, "r2SCAN_splitting_of_top_two_valence_bands_eV": 0.0, "structure_before_relaxing": {"cell_A": [[4.161, 0.0, 0.0], [0.0, 5.885, 0.0], [0.0, 0.0, 4.161]], "symbols": ["In", "P", "In", "P"], "positions_A": [[0.0, 0.0, 1.04], [0.0, 1.471, 3.121], [2.081, 2.942, 3.121], [2.081, 4.414, 1.04]]}, "structure_after_relaxing": {"cell_A": [[4.161, 0.0, 0.0], [0.0, 5.885, 0.0], [0.0, 0.0, 4.161]], "symbols": ["In", "P", "In", "P"], "positions_A": [[0.0, 0.0, 1.04], [0.0, 1.471, 3.121], [2.081, 2.942, 3.121], [2.081, 4.414, 1.04]]}}, "second_layer": {"material": "ZnSe0.375Te0.625", "cell": "one special quasirandom structure of 32 atoms", "unstrained_a_by_Vegards_law_A": 5.922, "mean_strain_in_plane_percent": -0.62, "strain_along_growth_axis_percent": 0.54, "mean_tensile_stress_in_plane_GPa": -0.7, "mean_bond_lengths_A": {"Zn–Se": 2.473, "Zn–Te": 2.613}, "band_gap_eV": {"HSE06": 2.064, "HSE06 with spin–orbit coupling": 1.838}, "HSE06_valleys_above_conduction_edge_eV": {"Γ": [0.0], "L": [0.82, 0.83, 0.72, 0.72], "X": [1.1, 1.1, 1.01], "Δ": [1.12, 1.12, 1.05]}, "splitting_of_top_two_valence_bands_from_its_parents_under_this_strain_eV": 0.045, "small_cells_own_highest_level_above_the_valence_edge_eV": 0.036, "structure_before_relaxing": {"cell_A": [[8.323, 0.0, 0.0], [0.0, 11.77, 0.0], [0.0, 0.0, 8.407]], "symbols": ["Zn", "Se", "Zn", "Se", "Zn", "Te", "Zn", "Se", "Zn", "Te", "Zn", "Te", "Zn", "Te", "Zn", "Se", "Zn", "Se", "Zn", "Te", "Zn", "Te", "Zn", "Se", "Zn", "Te", "Zn", "Te", "Zn", "Te", "Zn", "Te"], "positions_A": [[0.0, 0.0, 1.051], [0.0, 1.471, 3.152], [2.081, 2.942, 3.152], [2.081, 4.414, 1.051], [0.0, 0.0, 5.254], [0.0, 1.471, 7.356], [2.081, 2.942, 7.356], [2.081, 4.414, 5.254], [0.0, 5.885, 1.051], [0.0, 7.356, 3.152], [2.081, 8.828, 3.152], [2.081, 10.299, 1.051], [0.0, 5.885, 5.254], [0.0, 7.356, 7.356], [2.081, 8.828, 7.356], [2.081, 10.299, 5.254], [4.161, 0.0, 1.051], [4.161, 1.471, 3.152], [6.242, 2.942, 3.152], [6.242, 4.414, 1.051], [4.161, 0.0, 5.254], [4.161, 1.471, 7.356], [6.242, 2.942, 7.356], [6.242, 4.414, 5.254], [4.161, 5.885, 1.051], [4.161, 7.356, 3.152], [6.242, 8.828, 3.152], [6.242, 10.299, 1.051], [4.161, 5.885, 5.254], [4.161, 7.356, 7.356], [6.242, 8.828, 7.356], [6.242, 10.299, 5.254]]}, "structure_after_relaxing": {"cell_A": [[8.323, 0.0, 0.0], [0.0, 11.77, 0.0], [0.0, 0.0, 8.42]], "symbols": ["Zn", "Se", "Zn", "Se", "Zn", "Te", "Zn", "Se", "Zn", "Te", "Zn", "Te", "Zn", "Te", "Zn", "Se", "Zn", "Se", "Zn", "Te", "Zn", "Te", "Zn", "Se", "Zn", "Te", "Zn", "Te", "Zn", "Te", "Zn", "Te"], "positions_A": [[0.01, 0.149, 1.167], [0.031, 1.534, 3.2], [2.081, 2.947, 3.166], [2.081, 4.336, 1.084], [0.097, 0.041, 5.166], [0.03, 1.509, 7.34], [2.081, 3.096, 7.359], [2.081, 4.35, 5.23], [0.108, 5.796, 1.066], [0.036, 7.29, 3.19], [2.081, 8.895, 3.259], [2.081, 10.342, 1.075], [0.007, 5.705, 5.257], [0.032, 7.297, 7.341], [2.081, 8.933, 7.249], [2.081, 10.355, 5.226], [4.152, 0.149, 1.167], [4.13, 1.534, 3.2], [6.242, 2.855, 3.254], [6.242, 4.349, 1.078], [4.064, 0.041, 5.166], [4.132, 1.509, 7.34], [6.242, 3.006, 7.25], [6.242, 4.359, 5.218], [4.053, 5.796, 1.066], [4.125, 7.29, 3.19], [6.242, 8.781, 3.148], [6.242, 10.356, 1.08], [4.155, 5.705, 5.257], [4.129, 7.297, 7.341], [6.242, 8.834, 7.363], [6.242, 10.344, 5.226]]}}, "superlattice_before_relaxing": {"cell_A": [[8.323, 0.0, 0.0], [0.0, 11.77, 0.0], [0.0, 0.0, 33.485]], "symbols": ["In", "P", "In", "P", "In", "P", "In", "P", "In", "P", "In", "P", "In", "P", "In", "P", "In", "P", "In", "P", "In", "P", "In", "P", "In", "P", "In", "P", "In", "P", "In", "P", "In", "P", "In", "P", "In", "P", "In", "P", "In", "P", "In", "P", "In", "P", "In", "P", "In", "P", "In", "P", "In", "P", "In", "P", "In", "P", "In", "P", "In", "P", "In", "P", "Zn", "Se", "Zn", "Se", "Zn", "Te", "Zn", "Se", "Zn", "Te", "Zn", "Te", "Zn", "Te", "Zn", "Se", "Zn", "Se", "Zn", "Te", "Zn", "Te", "Zn", "Se", "Zn", "Te", "Zn", "Te", "Zn", "Te", "Zn", "Te", "Zn", "Se", "Zn", "Se", "Zn", "Te", "Zn", "Se", "Zn", "Te", "Zn", "Te", "Zn", "Te", "Zn", "Se", "Zn", "Se", "Zn", "Te", "Zn", "Te", "Zn", "Se", "Zn", "Te", "Zn", "Te", "Zn", "Te", "Zn", "Te"], "positions_A": [[0.0, 0.0, 1.04], [0.0, 1.471, 3.121], [2.081, 2.942, 3.121], [2.081, 4.414, 1.04], [0.0, 0.0, 5.202], [0.0, 1.471, 7.282], [2.081, 2.942, 7.282], [2.081, 4.414, 5.202], [0.0, 0.0, 9.363], [0.0, 1.471, 11.444], [2.081, 2.942, 11.444], [2.081, 4.414, 9.363], [0.0, 0.0, 13.524], [0.0, 1.471, 15.605], [2.081, 2.942, 15.605], [2.081, 4.414, 13.524], [0.0, 5.885, 1.04], [0.0, 7.356, 3.121], [2.081, 8.828, 3.121], [2.081, 10.299, 1.04], [0.0, 5.885, 5.202], [0.0, 7.356, 7.282], [2.081, 8.828, 7.282], [2.081, 10.299, 5.202], [0.0, 5.885, 9.363], [0.0, 7.356, 11.444], [2.081, 8.828, 11.444], [2.081, 10.299, 9.363], [0.0, 5.885, 13.524], [0.0, 7.356, 15.605], [2.081, 8.828, 15.605], [2.081, 10.299, 13.524], [4.161, 0.0, 1.04], [4.161, 1.471, 3.121], [6.242, 2.942, 3.121], [6.242, 4.414, 1.04], [4.161, 0.0, 5.202], [4.161, 1.471, 7.282], [6.242, 2.942, 7.282], [6.242, 4.414, 5.202], [4.161, 0.0, 9.363], [4.161, 1.471, 11.444], [6.242, 2.942, 11.444], [6.242, 4.414, 9.363], [4.161, 0.0, 13.524], [4.161, 1.471, 15.605], [6.242, 2.942, 15.605], [6.242, 4.414, 13.524], [4.161, 5.885, 1.04], [4.161, 7.356, 3.121], [6.242, 8.828, 3.121], [6.242, 10.299, 1.04], [4.161, 5.885, 5.202], [4.161, 7.356, 7.282], [6.242, 8.828, 7.282], [6.242, 10.299, 5.202], [4.161, 5.885, 9.363], [4.161, 7.356, 11.444], [6.242, 8.828, 11.444], [6.242, 10.299, 9.363], [4.161, 5.885, 13.524], [4.161, 7.356, 15.605], [6.242, 8.828, 15.605], [6.242, 10.299, 13.524], [0.01, 0.149, 17.812], [0.031, 1.534, 19.845], [2.081, 2.947, 19.811], [2.081, 4.336, 17.73], [0.097, 0.041, 21.811], [0.03, 1.509, 23.986], [2.081, 3.096, 24.004], [2.081, 4.35, 21.875], [0.108, 5.796, 17.711], [0.036, 7.29, 19.835], [2.081, 8.895, 19.904], [2.081, 10.342, 17.72], [0.007, 5.705, 21.903], [0.032, 7.297, 23.987], [2.081, 8.933, 23.894], [2.081, 10.355, 21.872], [4.152, 0.149, 17.812], [4.13, 1.534, 19.845], [6.242, 2.855, 19.899], [6.242, 4.349, 17.724], [4.064, 0.041, 21.811], [4.132, 1.509, 23.986], [6.242, 3.006, 23.895], [6.242, 4.359, 21.863], [4.053, 5.796, 17.711], [4.125, 7.29, 19.835], [6.242, 8.781, 19.793], [6.242, 10.356, 17.726], [4.155, 5.705, 21.903], [4.129, 7.297, 23.987], [6.242, 8.834, 24.008], [6.242, 10.344, 21.872], [0.01, 0.149, 26.232], [0.031, 1.534, 28.265], [2.081, 2.947, 28.231], [2.081, 4.336, 26.15], [0.097, 0.041, 30.231], [0.03, 1.509, 32.406], [2.081, 3.096, 32.424], [2.081, 4.35, 30.295], [0.108, 5.796, 26.131], [0.036, 7.29, 28.255], [2.081, 8.895, 28.324], [2.081, 10.342, 26.14], [0.007, 5.705, 30.323], [0.032, 7.297, 32.407], [2.081, 8.933, 32.314], [2.081, 10.355, 30.292], [4.152, 0.149, 26.232], [4.13, 1.534, 28.265], [6.242, 2.855, 28.319], [6.242, 4.349, 26.144], [4.064, 0.041, 30.231], [4.132, 1.509, 32.406], [6.242, 3.006, 32.315], [6.242, 4.359, 30.283], [4.053, 5.796, 26.131], [4.125, 7.29, 28.255], [6.242, 8.781, 28.213], [6.242, 10.356, 26.146], [4.155, 5.705, 30.323], [4.129, 7.297, 32.407], [6.242, 8.834, 32.428], [6.242, 10.344, 30.292]]}, "superlattice_after_relaxing": {"cell_A": [[8.323, 0.0, 0.0], [0.0, 11.77, 0.0], [0.0, 0.0, 33.485]], "symbols": ["In", "P", "In", "P", "In", "P", "In", "P", "In", "P", "In", "P", "In", "P", "In", "P", "In", "P", "In", "P", "In", "P", "In", "P", "In", "P", "In", "P", "In", "P", "In", "P", "In", "P", "In", "P", "In", "P", "In", "P", "In", "P", "In", "P", "In", "P", "In", "P", "In", "P", "In", "P", "In", "P", "In", "P", "In", "P", "In", "P", "In", "P", "In", "P", "Zn", "Se", "Zn", "Se", "Zn", "Te", "Zn", "Se", "Zn", "Te", "Zn", "Te", "Zn", "Te", "Zn", "Se", "Zn", "Se", "Zn", "Te", "Zn", "Te", "Zn", "Se", "Zn", "Te", "Zn", "Te", "Zn", "Te", "Zn", "Te", "Zn", "Se", "Zn", "Se", "Zn", "Te", "Zn", "Se", "Zn", "Te", "Zn", "Te", "Zn", "Te", "Zn", "Se", "Zn", "Se", "Zn", "Te", "Zn", "Te", "Zn", "Se", "Zn", "Te", "Zn", "Te", "Zn", "Te", "Zn", "Te"], "positions_A": [[0.003, -0.105, 1.143], [-0.001, 1.442, 3.147], [2.081, 2.908, 3.077], [2.081, 4.372, 0.993], [0.002, -0.03, 5.231], [0.001, 1.444, 7.305], [2.081, 2.916, 7.276], [2.081, 4.372, 5.182], [0.001, -0.027, 9.389], [-0.003, 1.422, 11.488], [2.081, 2.893, 11.45], [2.081, 4.373, 9.372], [0.002, -0.04, 13.595], [0.01, 1.441, 15.671], [2.081, 2.884, 15.54], [2.081, 4.399, 13.512], [0.001, 5.794, 1.178], [-0.002, 7.343, 3.171], [2.081, 8.803, 3.072], [2.081, 10.233, 0.959], [0.001, 5.847, 5.232], [0.001, 7.322, 7.304], [2.081, 8.797, 7.263], [2.081, 10.265, 5.176], [0.001, 5.849, 9.383], [-0.002, 7.332, 11.453], [2.081, 8.799, 11.421], [2.081, 10.272, 9.346], [0.002, 5.866, 13.538], [0.018, 7.257, 15.664], [2.081, 8.718, 15.519], [2.081, 10.261, 13.512], [4.158, -0.105, 1.143], [4.162, 1.442, 3.147], [6.242, 2.912, 3.069], [6.242, 4.369, 0.978], [4.16, -0.03, 5.231], [4.16, 1.444, 7.305], [6.242, 2.912, 7.262], [6.242, 4.374, 5.173], [4.161, -0.027, 9.389], [4.164, 1.422, 11.488], [6.242, 2.901, 11.424], [6.242, 4.377, 9.349], [4.159, -0.04, 13.595], [4.152, 1.441, 15.671], [6.242, 2.84, 15.472], [6.242, 4.401, 13.483], [4.16, 5.794, 1.178], [4.163, 7.343, 3.171], [6.242, 8.81, 3.112], [6.242, 10.233, 1.006], [4.16, 5.847, 5.232], [4.16, 7.322, 7.304], [6.242, 8.794, 7.282], [6.242, 10.271, 5.206], [4.16, 5.849, 9.383], [4.163, 7.332, 11.453], [6.242, 8.808, 11.435], [6.242, 10.274, 9.359], [4.159, 5.866, 13.538], [4.144, 7.257, 15.664], [6.242, 8.684, 15.54], [6.242, 10.252, 13.538], [0.004, 0.268, 17.679], [0.031, 1.558, 19.809], [2.081, 2.975, 19.826], [2.081, 4.403, 17.76], [0.094, 0.068, 21.782], [0.032, 1.535, 23.966], [2.081, 3.127, 24.002], [2.081, 4.384, 21.875], [0.105, 5.904, 17.556], [0.039, 7.306, 19.787], [2.081, 8.912, 19.938], [2.081, 10.427, 17.799], [0.007, 5.738, 21.871], [0.033, 7.327, 23.964], [2.081, 8.964, 23.904], [2.081, 10.387, 21.884], [4.157, 0.268, 17.679], [4.13, 1.558, 19.809], [6.242, 2.874, 19.931], [6.242, 4.423, 17.792], [4.068, 0.068, 21.782], [4.129, 1.535, 23.966], [6.242, 3.028, 23.905], [6.242, 4.389, 21.878], [4.057, 5.904, 17.556], [4.122, 7.306, 19.787], [6.242, 8.794, 19.814], [6.242, 10.425, 17.771], [4.154, 5.738, 21.871], [4.128, 7.327, 23.964], [6.242, 8.859, 24.012], [6.242, 10.372, 21.874], [0.01, 0.169, 26.211], [0.029, 1.57, 28.236], [2.081, 2.977, 28.23], [2.081, 4.372, 26.144], [0.091, 0.067, 30.185], [0.016, 1.566, 32.344], [2.081, 3.173, 32.484], [2.081, 4.367, 30.296], [0.108, 5.829, 26.112], [0.038, 7.316, 28.245], [2.081, 8.924, 28.353], [2.081, 10.365, 26.154], [0.002, 5.717, 30.301], [0.016, 7.393, 32.338], [2.081, 9.046, 32.434], [2.081, 10.391, 30.317], [4.151, 0.169, 26.211], [4.132, 1.57, 28.236], [6.242, 2.895, 28.335], [6.242, 4.383, 26.151], [4.07, 0.067, 30.185], [4.146, 1.566, 32.344], [6.242, 3.144, 32.484], [6.242, 4.366, 30.329], [4.053, 5.829, 26.112], [4.123, 7.316, 28.245], [6.242, 8.804, 28.236], [6.242, 10.376, 26.154], [4.159, 5.717, 30.301], [4.145, 7.393, 32.338], [6.242, 8.967, 32.544], [6.242, 10.377, 30.307]]}, "run_times": ["r²SCAN+rVV10 relaxation of a strained layer in VASP, 2 runs (4 to 32 atoms): 53 to 3,195 s each on 16 vCPUs (AMD EPYC, Intel Xeon).", "r²SCAN and HSE06 levels of a strained layer in VASP, 2 runs (4 to 32 atoms): 90 to 2,800 s each on 16 vCPUs (AMD EPYC, Intel Xeon).", "r²SCAN levels of a strained layer, without and with spin–orbit coupling, in VASP, 2 runs (4 to 32 atoms): 52 to 1,024 s each on 16 vCPUs (AMD EPYC, Intel Xeon).", "r²SCAN relaxation of the superlattice in VASP (128 atoms): 2,164 s on 60 vCPUs (Intel Xeon)."]}